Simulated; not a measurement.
{"formula": "PdSn3", "space_group": "Cmce", "property": "electric field gradients and quadrupole couplings", "method": {"name": "r²SCAN", "program": "dft", "known_error": "In our tests on 74 crystals, 83 quadrupole couplings of various elements lay typically 10% from the measured ones, and within 25% four times in five, though small ones can be far off."}, "notes": ["The gradients are for atoms at rest. Vzz is the tensor's principal value of largest size. A site's number counts its element's sites in the structure's order.", "Spin–orbit coupling is left out, which can move the gradients at and beside Sn. In our tests it moved some heavy elements' by next to nothing, and Bi's in Bi₂Se₃ by over half.", "The remaining notes are on the crystal's structure and ground state.", "r²SCAN puts grey tin, the reference for Sn, about 0.1 eV per atom too far below white tin, the metal (against the real difference in Mehl et al., arXiv:2010.07168). So a metal's formation energy can be about 0.1 eV too high for each Sn atom, as our fit to measured intermetallics also finds, with a wide scatter. That changes its energy above the hull only where elemental Sn is a competing phase."], "values": {"sites": {"Pd": {"Vzz_1e21_V_per_m2": null}, "Sn1": {"Vzz_1e21_V_per_m2": 8.82, "asymmetry": 0.07, "Vzz_axis": "along a"}, "Sn2": {"Vzz_1e21_V_per_m2": -3.97, "asymmetry": 0.78, "Vzz_axis": "at 51° to its shortest bond (to Pd)"}}}, "structure": {"cell": {"a": 17.364, "b": 6.498, "c": 6.511}, "sites": [["Pd", "8d", 0.0851, 0, 0], ["Sn", "8f", 0, 0.1609, 0.3389], ["Sn", "16g", 0.1681, 0.1699, 0.6715]], "relaxed_in": "r²SCAN", "starting_structure": "a measured one from the Crystallography Open Database"}, "ground_state": {"method": "r²SCAN", "program": "dft", "energy_above_hull_meV_per_atom": 50, "magnetic_order": "none"}, "notes_on_the_results": {"notes": ["In 10²¹ V/m², Vzz comes out as −1.07 (asymmetry 0.25) at Pd. That isn't given as a value, since it's what is left of large parts that cancel, on which our codes have disagreed.", "At Sn2, a coarser mesh of k-points changes the gradient by 5%.", "By Löwdin's projections, Sn1's p orbital along the axis of Vzz holds 0.75 electrons, and the two across it 0.86 each on average; Sn2's p orbital along the axis of Vzz holds 0.85 electrons, and the two across it 0.79 each on average. These counts move charge from anions to cations, so they compare only between sites with like neighbours, and to about 0.03 electron. So small an imbalance says little about the gradient."]}, "run_times": {"this_property": ["r²SCAN single point with electric field gradients, 2 runs (16 atoms): 11 s (270 k-points) and 15 s (560 k-points) on 16 vCPUs (AMD EPYC).", "r²SCAN single point (16 atoms, 270 k-points): 14 s on 16 vCPUs (AMD EPYC).", "Together these used 11 vCPU-minutes."]}}